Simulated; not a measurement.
{"formula": "ZrMo2O8", "space_group": "C2/m", "property": "Seebeck coefficient against doping and temperature", "of": {"carriers": "holes"}, "method": {"name": "Boltzmann equation at a constant relaxation time, on HSE06's bands with spin–orbit coupling, as our own script fitted them to its levels and r²SCAN's", "program": "The DFT code and BoltzTraP2 26.3.1", "known_error": "In our only tests with gaps over 1 eV in r²SCAN, on three oxides and TiCoSb, whose gaps reach 2.2 eV, it fell short of all 14 measured coefficients, typically by a third."}, "notes": ["BoltzTraP2 interpolated the bands from 278 k-points that symmetry leaves distinct, and misses further points near the edges by about 1 meV.", "Each mass is that of one parabolic band with as many holes and the same conductivity or Seebeck coefficient.", "The values without an axis are for grains of all orientations side by side. In so low a symmetry the axes are the conductivity's principal ones, which are found anew at each doping and temperature.", "While one sign of carrier conducts, the coefficient depends on how the relaxation time changes with energy, and not on its length. The second set of values has scattering in proportion to the density of states, which in doped crystals missed measurements by more, nearly always falling short, and sometimes had the wrong sign.", "Doping only moves the Fermi level in the static crystal's bands, which is crude at 10²¹ per cm³. Phonon drag and polarons are left out, and whether the crystal can be so doped or so heated isn't calculated.", "The remaining notes are on the crystal's structure and ground state.", "In a wide-gap oxide of Ti, V, Nb, Ta, Mo or W, the gap in r²SCAN+rVV10 is typically 0 to 15% below the measured edge of absorption, by our tests."], "caution": "Some of these results are doubtful; see the notes after them.", "structure": {"cell": {"a": 9.713, "b": 6.024, "c": 5.384, "beta": 94.35}, "sites": [["Zr", "2a", 0, 0, 0], ["Mo", "4i", 0.3452, 0, 0.3171], ["O", "4i", 0.1612, 0, 0.2839], ["O", "4i", 0.3882, 0, 0.6324], ["O", "8j", 0.107, 0.2446, 0.8243]], "relaxed_in": "r²SCAN+rVV10", "starting_structure": "a calculated one from the Materials Project"}, "values": {"net_doping_per_cm3": [1e+18, 1e+19, 1e+20, 1e+21], "seebeck_coefficient_microvolt_per_K": {"300 K": [669, 471, 278, 115], "600 K": [764, 566, 369, 182], "900 K": [816, 617, 419, 226]}, "seebeck_coefficient_with_scattering_by_density_of_states_microvolt_per_K": {"300 K": [599, 401, 210, 64], "600 K": [700, 502, 305, 125], "900 K": [755, 557, 359, 168]}, "seebeck_coefficient_by_axis_microvolt_per_K": {"best conducting": {"300 K": [681, 483, 288, 121], "600 K": [766, 568, 370, 179], "900 K": [807, 609, 411, 215]}, "second": {"300 K": [653, 455, 261, 97], "600 K": [746, 548, 351, 204], "900 K": [844, 645, 448, 257]}, "third": {"300 K": [660, 463, 271, 119], "600 K": [779, 581, 385, 165], "900 K": [804, 606, 408, 217]}}, "conductivity_over_relaxation_time_1e18_per_ohm_m_s": {"300 K": [0.01, 0.1, 1.0, 8.4], "600 K": [0.0078, 0.078, 0.77, 7.0], "900 K": [0.006, 0.06, 0.6, 5.5]}, "conductivity_over_relaxation_time_by_axis_1e18_per_ohm_m_s": {"best conducting": {"300 K": [0.016, 0.16, 1.6, 14], "600 K": [0.013, 0.13, 1.3, 12], "900 K": [0.0098, 0.098, 0.97, 9.0]}, "second": {"300 K": [0.0081, 0.08, 0.77, 5.7], "600 K": [0.0053, 0.053, 0.52, 4.8], "900 K": [0.0045, 0.045, 0.45, 4.3]}, "third": {"300 K": [0.0068, 0.067, 0.65, 5.2], "600 K": [0.0052, 0.052, 0.52, 4.4], "900 K": [0.0038, 0.038, 0.37, 3.4]}}, "fermi_level_below_the_valence_band_top_eV": {"300 K": [-0.14, -0.08, -0.01, 0.07], "600 K": [-0.34, -0.22, -0.1, 0.04], "900 K": [-0.57, -0.39, -0.21, -0.02]}, "conductivity_mass_in_electron_masses": {"300 K": [2.7, 2.8, 2.8, 3.4], "600 K": [3.6, 3.6, 3.7, 4.0], "900 K": [4.7, 4.7, 4.7, 5.1]}, "seebeck_mass_in_electron_masses": {"300 K": [3.9, 3.9, 4.0, 4.3], "600 K": [4.1, 4.1, 4.1, 4.1], "900 K": [4.0, 4.0, 4.0, 4.0]}, "highest_power_factor_over_relaxation_time_1e10_W_per_m_K2_s": {"300 K": 11, "600 K": 23, "900 K": 28}, "doping_at_that_power_factor_per_cm3": {"300 K": 7e+20, "600 K": 1e+21, "900 K": 1e+21}, "seebeck_coefficient_at_that_power_factor_microvolt_per_K": {"300 K": 140, "600 K": 182, "900 K": 226}, "gap_of_these_bands_eV": 4.29}, "ground_state": {"method": "r²SCAN+rVV10", "program": "dft", "energy_above_hull_meV_per_atom": 26, "magnetic_order": "none"}, "notes_on_the_results": {"notes": ["The bands are r²SCAN's, corrected by a fit to HSE06's own levels at 51 k-points. Near the edges the fit misses a point that is left out of it by about 3 meV, on average.", "The bands have a gap of 4.29 eV, against a gap of 3.32 eV in r²SCAN with spin–orbit coupling.", "Within 0.3 eV of their top, the valence bands have maxima at a point near k = (0, 0.25, 0) (2 valleys) and at a point near k = (0.81, 0, 0.32) (2 valleys, 0.17 eV lower). Here k is in the reciprocal axes of the conventional cell. Valleys with a barrier of under 15 meV between them count as one.", "The highest power factor is sought among the dopings of 10¹⁷ to 10²¹ per cm³ that give the coefficient the carriers' own sign, and leave the Fermi level within 0.5 eV of the gap. At 600 and 900 K it is still rising at one of those limits.", "The remaining notes are on the crystal's structure and ground state.", "The crystal's relaxation moved far from the starting structure.", "The crystal lies 26 meV per atom above another structure of this formula, a measured one (COD 1540280) in space group C2/c."]}, "run_times": {"this_property": ["r²SCAN single point, 2 runs (11 atoms): 4 s (72 k-points) and 11 s (240 k-points) on 4 vCPUs (AMD EPYC).", "r²SCAN single point with band energies (11 atoms, 72 k-points, bands at 123 k-points): 8 s on 16 vCPUs (Intel Xeon).", "r²SCAN single point with band energies (11 atoms, 72 k-points, bands at 19 k-points): 7 s on 4 vCPUs (AMD EPYC).", "r²SCAN+SOC single point with band energies, 7 runs (11 atoms, 72 k-points): from 16 s (bands at 35 k-points) to 65 s (bands at 102 k-points) on 16 vCPUs, summing to 3.7 min.", "Gaussian-process model of a hybrid's correction to the bands, 3 runs: 1 to 2 s each on 4 vCPUs (AMD EPYC), summing to 5 s.", "HSE06+SOC single point with band energies, 2 runs (11 atoms, 3×3×3 k-mesh, light settings): 5.0 min (bands at 23 k-points) and 5.9 min (bands at 18 k-points) on 16 vCPUs (AMD EPYC).", "BoltzTraP2, band interpolation and Boltzmann transport (11 atoms, 12 bands, 278 irreducible k-points): 6 s on 4 vCPUs (AMD EPYC).", "BoltzTraP2, band interpolation and search for valleys (11 atoms, 12 bands, 278 irreducible k-points): 3 s on 4 vCPUs (AMD EPYC).", "Together these used 4.0 vCPU-hours."]}}